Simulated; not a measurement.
{"formula": "ZnIn2SnO6", "space_group": "R3", "property": "barrier to an ion's migration", "of": {"ion": "O", "charge": -2, "mechanism": "vacancy", "path": "the easiest that leads in all three directions"}, "method": {"name": "r²SCAN in a supercell, on paths from nudged elastic bands in the learned potential PET-MAD", "program": "The DFT code, with UPET 0.3.1 and ASE 3.30 for the paths", "known_error": "For doubly charged ions in crystals without moments we have compared only four barriers with measurements, which plain r²SCAN missed by 0.1 to 0.3 eV, three of them too low."}, "notes": ["The barrier is the least energy, above the lowest form of one isolated vacancy, at which the hops that were found join into one network in three directions. The energy to make the vacancy, its binding to other defects, and zero-point motion are left out.", "The supercell has 80 atoms and repeats every 10.8 Å, with the crystal's lattice held. The vacancy is made by removing O²⁻, against a uniform background charge, so no polaron goes with it.", "The potential's own figures come from structures that the learned potential PET-MAD relaxed and DFT didn't. The potential was trained on r²SCAN, and has no notion of charge.", "Within one search, any second potential only recalculates the energies, with no atom moved, and its figures aren't given here.", "An element's sites are numbered in the order in which the structure lists them.", "The search follows a limited number of forms and hops, and can miss a lower path.", "Fixed settings of the search for hops, unless a run says otherwise: BFGS relaxes the defect's forms to 0.015 eV/Å or for 150 steps, whichever comes first. Each hop is first relaxed halfway along, in up to 5 of the roomiest ways past the atoms in between. Only hops that may bear on a barrier, and a few more, get a band, by one of those ways. Another way gets one only if its middle lies below that band's top, so a lower way can be missed. A band starts with 5 to 9 images between its ends, and has springs of 1 eV/Å² and the improved tangent. FIRE moves it to 0.3 eV/Å or for 25 steps, and then, with its top image climbing and looser limits for the others, to 0.04 eV/Å or for 80 steps. A band that passes a resting place is split there. A top image that hasn't settled is then moved on its own, by BFGS. A hop is given up if its ends relax to other places, if over 0.12 eV/Å is left on its top image, or if an atom jumps over 2.2 Å between images. In a larger cell BFGS relaxes each form and saddle to 0.01 eV/Å or for 110 steps, with a saddle kept from moving along its unstable mode, or along its band if none is found. It counts as lost there if its fastest atom's distance to one of its 4 nearest neighbours changes by over 0.3 Å. Any band still running 120 minutes into the search is stopped, and so is any relaxation at 180 minutes.", "Fixed settings of the denser bands in PET-MAD: up to 12 hops that still have no saddle, and may decide the easiest path or the barrier that was asked for, get such bands from two starts, and keep the lower. Those have 7 to 35 images between their ends, whatever number the run has set, and springs of 5 eV/Å². FIRE moves them whole for up to 250 steps, and only then do their top images climb, by BFGS. They are given up 220 minutes into the search, and in this potential the search's other two limits on time are 180 minutes longer than usual.", "Fixed settings of DFT's correction of a hop: it takes up to 10 quasi-Newton steps, which start from the potential's force constants and move no atom over 0.2 Å. They end once the next is predicted to change the energy by under 0.02 eV, or 0.06 after the last that is allowed, and that change is added. A saddle whose first forces reach 0.15 eV/Å (rms) is also tested by a step off it, if any step is left.", "The values leave out spin–orbit coupling.", "The remaining notes are on the crystal's structure and ground state.", "The gap of an oxide of Zn, Cd, In or tetravalent Sn in r²SCAN is often half the real one."], "caution": "Some of these results are doubtful; see the notes after them.", "structure": {"cell": {"a": 5.398, "c": 14.326}, "sites": [["Zn", "3a", 0, 0, 0], ["In", "3a", 0, 0, 0.2199], ["In", "3a", 0, 0, 0.7235], ["Sn", "3a", 0, 0, 0.5121], ["O", "9b", 0.012, 0.7118, 0.6112], ["O", "9b", 0.0198, 0.3137, 0.1135]], "relaxed_in": "r²SCAN", "starting_structure": "a calculated one from the Alexandria database"}, "values": {"barrier_in_all_three_directions_eV": 1.05, "hops_calculated_in_DFT": [{"between": "O1 and O2", "length_Å": 2.97, "direction": "along ⟨201⟩", "saddle_above_the_lowest_form_eV": 0.81}, {"between": "O1 and O2", "length_Å": 3.05, "direction": "along ⟨2 0 −1⟩", "saddle_above_the_lowest_form_eV": 1.05}, {"between": "O1 and O2", "length_Å": 3.09, "saddle_above_the_lowest_form_eV": 1.32}], "energy_above_the_lowest_form_eV": {"O1": 0.0, "O2": 0.44}, "neighbours_of_the_moving_ion": {"at_the_limiting_saddle": "1 Zn at 2.01 Å and 1 Sn at 2.28 Å", "nearest_other_atom_there": "In at 2.30 Å", "nearest_Zn_there_had_they_not_moved": "1.93 Å", "nearest_Zn_when_it_is_on_its_lattice_site": "1 at 2.31 Å"}, "by_the_learned_potential_alone": {"barrier_in_all_three_directions_without_size_correction_eV": null, "energies_along_the_limiting_hop_without_size_correction_eV": [0.0, 0.34, 0.89, 1.08, 0.99, 0.56, 0.19], "limiting_hop_bows_by_Å": 0.4}}, "ground_state": {"method": "r²SCAN", "program": "dft", "energy_above_hull_meV_per_atom": 40, "magnetic_order": "none"}, "notes_on_the_results": {"notes": ["As the potential relaxes it in this supercell, without DFT, the vacancy is lowest at O1. It is 0.17 eV higher at O2.", "For the vacancy, DFT's energy is that of a structure which the potential relaxed and DFT didn't, since DFT's forces on it were already small. The path also needs 1 other kind of hop, with a lower saddle, which this calculation left to the potential.", "The barrier isn't corrected for the strain between the defect and its periodic copies, which is often worth 0.1 eV. The potential's correction, from a cell of 320 atoms (15.7 Å), wasn't applied, since the potential misses r²SCAN's energy for a form or saddle here by over 0.2 eV. With the larger cell's energies, the potential's own barrier would go from 1.08 to 1.16 eV. No elastic band was run there, and its forms and saddles were only relaxed again, so one of them may have turned into another. By a sum over point charges, the charge's interaction with its copies makes the barrier too high by about 0.5 eV divided by the static permittivity, which wasn't calculated.", "On the potential's vacancy and saddle, r²SCAN found forces of 0.08 eV/Å (rms). Relaxing the saddle in r²SCAN moved atoms by up to 0.07 Å. That took 1 step for the saddle.", "Of 14 candidate hops, the potential has a finished band for 9. With no correction for the cell's size, it has the limiting hop's top at 1.08 eV. The lowest hops that this calculation left to the potential are one from O1 to O1, of 2.75 Å along ⟨1 −1 0⟩, with its top at 0.64 eV; one from O1 to O2, of 3.11 Å, at 1.28 eV; one from O2 to O2, of 2.84 Å in the ab plane, at 1.49 eV. Those with no finished band include one from O1 to O2, of 2.95 Å, whose roughly relaxed middle lies at 2.32 eV.", "The easiest path takes 1.05 eV, by a calculation that rests partly on structures which only the potential relaxed.", "The potential's own barrier has no value, since the vacancy's forms shift against each other by 0.27 eV between supercells of 80 and 320 atoms. Taken as they stand, its energies give 1.08 eV in this supercell."]}, "run_times": {"this_property": ["The learned potential PET-MAD, relaxations and nudged elastic bands for a vacancy's hops, then single points of the smaller cell in PET-OMat (79 atoms, at least 9 paths, minima and saddles relaxed again with 319 atoms): 8.6 min on 16 vCPUs (AMD EPYC).", "The learned potential PET-MAD, finite-difference Hessian to precondition DFT's steps, 5 runs (79 atoms): 48 to 57 s each on 4 vCPUs (Intel Xeon), summing to 4.5 min.", "r²SCAN single point, 15 runs (79 atoms, 1 k-point, charged cell): 19 to 27 s each on 4 vCPUs (AMD EPYC), summing to 5.5 min.", "Together these used 3.0 vCPU-hours."]}}